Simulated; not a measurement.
{"formula": "K2CuGa3Se6", "space_group": "C2/c", "property": "each d shell's own U and V, and the gap and moments with them", "method": {"name": "linear response for U and V, starting from the crystal as relaxed in r²SCAN+rVV10", "program": "dft", "settings": {"element": "Cu"}, "run_in": "PBEsol+U+V", "as_run": ["Linear response in the DFT code, in PBEsol, gives this crystal no U. Cu has a full d shell, with every orbital at least 97% filled, and a full shell barely responds to a shift of its levels, so that a U from it would mean nothing."], "in_general": "U, the repulsion within a d shell, and V, that with the ligands' p shells, come from their occupations' response to shifted levels, self-consistently in PBEsol, on the ground state's structure and magnetic order. A U belongs to its functional and orbitals, here the 2+ ions'. Gaps missed measured ones by 0.7 eV on average. A 3d oxide's valence top can be falsely O p, as in LiCoO₂. The DFT code calculates the states, their responses and each U and V. Our own scripts take means, gaps and orbitals' shares from its outputs, and the middle of any V that it gives only as a range."}, "values": {"mean_U_by_linear_response_in_eV": null, "mean_V_to_the_ligands_by_linear_response_in_eV": null, "band_gap_by_PBEsol+U+V_in_eV": null, "largest_moment_of_an_atom_by_PBEsol+U+V_in_μB": null, "d_share_of_the_valence-band_top_by_PBEsol+U+V_in_%": null}, "structure": {"cell": {"a": 10.986, "b": 11.01, "c": 20.649, "beta": 97.7}, "sites": [["K", "8f", 0.0861, 0.1924, 0.0811], ["K", "8f", 0.1706, 0.4331, 0.4187], ["Cu", "8f", 0.2505, 0.3129, 0.2501], ["Ga", "4e", 0, 0.0576, 0.25], ["Ga", "4e", 0, 0.5679, 0.25], ["Ga", "8f", 0.0336, 0.1874, 0.8817], ["Ga", "8f", 0.2173, 0.437, 0.6192], ["Se", "8f", 0.0867, 0.3003, 0.5484], ["Se", "8f", 0.1008, 0.4336, 0.1814], ["Se", "8f", 0.114, 0.0569, 0.6798], ["Se", "8f", 0.1349, 0.1922, 0.3186], ["Se", "8f", 0.1497, 0.3177, 0.82], ["Se", "8f", 0.1887, 0.0741, 0.9518]], "relaxed_in": "r²SCAN+rVV10", "starting_structure": "a measured one from the Crystallography Open Database"}, "notes_on_the_results": {"notes": ["Linear response in the DFT code, in PBEsol, gives this crystal no U. Cu has a full d shell, with every orbital at least 97% filled, and a full shell barely responds to a shift of its levels, so that a U from it would mean nothing."]}, "run_times": {"this_calculation": ["PBEsol+U+V ground state (48 atoms, 4 k-points): 31 s on 60 vCPUs (Intel Xeon)."]}}